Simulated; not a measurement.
{"formula": "C10H24GaN3", "space_group": "P-1", "property": "band gap", "method": {"name": "HSE06, without phonons or spin–orbit coupling, but for the values that name the coupling", "program": "dft", "known_error": "In our tests on crystals of molecules or rare-gas atoms, HSE06's gap was 2 to 4.6 eV narrower than our G₀W₀'s and 3.8 narrower than one measured band gap, though 0.3 above one edge of absorption."}, "values": {"band_gap_eV": 5.55, "gap_type": "direct", "valence_top_at": "Γ", "conduction_bottom_at": "Γ", "least_direct_gap_eV": 5.55, "band_gap_with_spin_orbit_eV": 5.55}, "structure": {"cell": {"a": 8.336, "b": 9.173, "c": 9.502, "alpha": 69.36, "beta": 64.16, "gamma": 72.33}, "sites": [["N", "2i", 0.0438, 0.3481, 0.3958], ["N", "2i", 0.2316, 0.1086, 0.3159], ["N", "2i", 0.2285, 0.1546, 0.5516], ["H", "2i", 0.0305, 0.0007, 0.6691], ["H", "2i", 0.052, 0.0949, 0.793], ["H", "2i", 0.0924, 0.2913, 0.1827], ["H", "2i", 0.1079, 0.8401, 0.4728], ["H", "2i", 0.1179, 0.4548, 0.8948], ["H", "2i", 0.1463, 0.2541, 0.9119], ["H", "2i", 0.1902, 0.6841, 0.6127], ["H", "2i", 0.1837, 0.7091, 0.9243], ["H", "2i", 0.2201, 0.6537, 0.4277], ["H", "2i", 0.2225, 0.9391, 0.7251], ["H", "2i", 0.2448, 0.7645, 0.142], ["H", "2i", 0.2536, 0.3844, 0.4323], ["H", "2i", 0.2787, 0.3413, 0.1898], ["H", "2i", 0.2649, 0.0574, 0.1058], ["H", "2i", 0.3072, 0.5173, 0.9641], ["H", "2i", 0.3487, 0.5674, 0.1881], ["H", "2i", 0.3963, 0.9192, 0.2169], ["H", "2i", 0.3996, 0.479, 0.6426], ["H", "2i", 0.3931, 0.9671, 0.4496], ["H", "2i", 0.4165, 0.6804, 0.8856], ["H", "2i", 0.4178, 0.2824, 0.6439], ["H", "2i", 0.4508, 0.3231, 0.7971], ["H", "2i", 0.4511, 0.1575, 0.3368], ["H", "2i", 0.4614, 0.1053, 0.096], ["Ga", "2i", 0.0027, 0.4049, 0.7074], ["C", "2i", 0.1288, 0.7121, 0.5234], ["C", "2i", 0.1265, 0.0423, 0.6904], ["C", "2i", 0.1419, 0.3178, 0.5091], ["C", "2i", 0.1651, 0.276, 0.2604], ["C", "2i", 0.1668, 0.3687, 0.8227], ["C", "2i", 0.243, 0.6451, 0.1431], ["C", "2i", 0.2902, 0.6378, 0.9708], ["C", "2i", 0.3368, 0.0924, 0.4125], ["C", "2i", 0.3447, 0.0446, 0.1765], ["C", "2i", 0.369, 0.363, 0.7217]], "relaxed_in": "r²SCAN+rVV10", "starting_structure": "a measured one from the Crystallography Open Database"}, "ground_state": {"method": "r²SCAN+rVV10", "program": "dft", "energy_above_hull_meV_per_atom": 160, "band_gap_eV": 4.5, "magnetic_order": "none"}, "notes_on_the_results": {"notes": ["Spin–orbit coupling doesn't change the gap in r²SCAN on this structure, and so is taken not to change HSE06's.", "The remaining notes are on the crystal's structure and ground state.", "Its volume ends 6% smaller than in the measured structure from which it began. The calculation leaves out thermal and zero-point expansion."]}, "run_times": {"this_property": ["HSE06 single point with band energies (76 atoms, 12 k-points, bands at 6 k-points): 25 s on 32 vCPUs (Intel Xeon).", "r²SCAN single point, 2 runs (76 atoms): 11 s (3×3×3 k-mesh) and 28 s (80 k-points) on 16 vCPUs.", "r²SCAN single point with band energies, 2 runs (76 atoms, 3×3×3 k-mesh): 12 s (bands at 7 k-points) and 40 s (bands at 96 k-points) on 16 vCPUs.", "r²SCAN+SOC single point with band energies (76 atoms, 3×3×3 k-mesh, with a search for the band edges over many further k-points): 30 s on 16 vCPUs (AMD EPYC).", "Together these used 46 vCPU-minutes.", "Of these, the runs added for a study of the band edges with spin–orbit coupling (methods run: r²SCAN, r²SCAN+SOC) used 32 vCPU-minutes.", "A calculation may also rest on runs that weren't added for it."]}}